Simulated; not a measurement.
{"formula": "CsCu2F4", "space_group": "C2/c", "property": "orbital make-up of the electronic states", "method": {"name": "r²SCAN+U (U = 3 eV on Cu), with Löwdin's projections of the states", "program": "our DFT code", "known_error": "In our tests on eleven compounds of Cr to Ni, VASP's U, which acts on other orbitals than our DFT code's, gave the d states 1 to 9 points more of the valence edge, in one made the lowest empty state another band's, and moved the d states' centre up by up to 0.4 eV and the anion's p down by up to 0.6 in the five where those were compared, while another choice of orbitals often changes a share by 10 to 60% of itself."}, "notes": ["Our DFT code projects the states on free atoms' orbitals, made orthogonal by Löwdin's method, and our own script averages over energy, so counts and shares are approximate.", "A shell's centre is the mean energy of the middle 80% of its filled states, over all its element's atoms, and its marks are the means around their 10% and 90% points. Its count includes its share of the bonds, so a formally empty shell has one too.", "What a shell has below the lowest energy that is counted, as in the 2s bands of N, O and F, is left out, so its count can be short.", "Energies are from the valence-band top, and states are counted down to −12 eV, or −17 for Cs 5p. A shell may have gaps between its marks, so its centre is a mean and needn't be a level. Weight in a distant band can pull a mark far out, and the centre too.", "The U lowers the filled states of the shell that it acts on and raises the empty ones, so these figures depend on its size.", "The shares of the highest filled and the lowest empty state are means over any states that are degenerate with them. Those within 0.3 eV can differ, since a flatter band nearby can outweigh that state.", "The rest of the states lies in shells that aren't named, such as most elements' outer s, or in no orbital, as between the atoms. Most metals' empty p shells aren't projected on, so their neighbours' counts and shares take in part of that weight.", "The empty d shell of Cs isn't projected on, so the other atoms' shares take in part of that weight.", "These states are calculated without spin–orbit coupling, which would split Cs 5p.", "The remaining notes are on the crystal's structure and ground state.", "In our tests on five chlorides and bromides, the gap in r²SCAN with a U was up to 1.5 eV too narrow. We have tested no fluoride, whose gap may be several eV too narrow.", "r²SCAN+U can choose the wrong magnetic order, or give one to a crystal that really has none.", "With a U, an order of the d orbitals can distort a crystal far more than it really does."], "caution": "The crystal's structure or ground state is in some doubt; see the notes after the results.", "values": {"filled_shells": {"Cs 5p": {"electrons_per_atom": 6.0, "centre_eV": -7.94, "lower_mark_eV": -8.4, "upper_mark_eV": -6.1}, "Cu 3d": {"electrons_per_atom": 9.5, "centre_eV": -3.13, "lower_mark_eV": -6.5, "upper_mark_eV": -0.9}, "F 2p": {"electrons_per_atom": 5.7, "centre_eV": -5.14, "lower_mark_eV": -7.1, "upper_mark_eV": -3.5}}, "shares_within_0.3_eV_of_the_valence_band_top_percent": {"Cu 3d": 82, "F 2p": 15, "the rest": 3}, "shares_within_0.3_eV_of_the_conduction_band_bottom_percent": {"Cu 3d": 74, "F 2p": 22, "the rest": 4}, "shares_of_the_highest_filled_state_percent": {"Cu 3d": 81, "F 2p": 17, "the rest": 2}, "shares_of_the_lowest_empty_state_percent": {"Cu 3d": 75, "F 2p": 21, "the rest": 5}}, "structure": {"cell": {"a": 8.944, "b": 10.558, "c": 6.481, "beta": 129.54}, "sites": [["Cs", "4e", 0, 0.3708, 0.25], ["Cu", "4a", 0, 0, 0], ["Cu", "4c", 0.25, 0.25, 0], ["F", "8f", 0.128, 0.171, 0.6623], ["F", "8f", 0.2404, 0.4071, 0.8506]], "relaxed_in": "r²SCAN+U (U = 3 eV on Cu)", "starting_structure": "a calculated one from the Alexandria database"}, "ground_state": {"method": "r²SCAN+U", "program": "our DFT code", "energy_above_hull_meV_per_atom": 108, "magnetic_order": "antiferromagnetic", "kind_of_order_is_decided_in_this_method": false}, "notes_on_the_results": {"notes": ["The highest energy at which Cs 5p holds most of the states is −7.72 eV, and the next band begins 0.20 eV above that.", "The remaining notes are on the crystal's structure and ground state.", "The crystal's relaxation began in space group I4_1/a with 14 atoms in the primitive cell, and didn't keep that symmetry.", "The lowest calculated mixture of competing phases rests on the fitted energy of Cu, with which that metal's compounds are usually off by 0.1 eV for each of its atoms, and seldom by over 0.3. Alloys and other metal-rich compounds of Cu are left out in r²SCAN+U, and one of them might lower the mixture.", "Against the structure on which the magnetic orders were first compared, the lowest one's relaxation strains the crystal by up to 7.9% and shifts atoms by up to 0.19 Å.", "The electrons with a U may settle in several states, and this is the lowest that a search found in this cell."]}, "run_times": {"this_property": ["Our DFT code, r²SCAN+U single point with density of states (28 atoms, 4×4×4 k-mesh, 448-point k-mesh for the density of states, spin-polarised): 8.0 min on 16 vCPUs (Intel Xeon)."]}}